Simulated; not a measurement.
{"material": "amorphous Zr₄₃Hf₃₆Mg₂₁ oxide", "family": "amorphous high-κ oxides", "design": {"base": "Zr", "second": "Hf", "second_percent": 36, "third": "Mg", "third_percent": 21, "fourth": null, "fourth_percent": 0, "nitrogen": 0}, "nominal_atomic_percent": {"Hf": 12.9, "Mg": 7.53, "O": 64.16, "Zr": 15.41}, "method": "One cell of this glass, which learned potentials quenched from the melt and DFT then relaxed. One cell's values scatter about the glass's. Springs kept the hot anions from pairing. So fast a quench leaves more disorder than a real glass has, and the composition may really crystallise or unmix. VASP then calculated the cells in r²SCAN+rVV10 at one k-point, without spin. A cell counts as relaxed if no force is over 0.15 eV/Å. A learned potential proposes how the ions follow a strain or a field, and directions in which it slides are pinned. That can leave one cell's modulus a fifth too high. The moduli are Voigt's averages, an upper bound. Neighbours are counted within 1.32 times the cation's usual distance to its three nearest anions, and their means are over the cations. The mean bond length averages each kind of bond's median. The formation energy is from the elements' crystals and molecules, whose runs had their own cutoff and k-meshes, with no correction. The electrons' responses are plain r²SCAN's. The spectrum is of independent electrons on a finer mesh, with the empty bands raised by HSE06's shift. Tauc's line is fitted where α is 30,000 to 200,000 per cm, and no gap is given where it ends well below the cells' lowest transitions. The index is at 633 nm, from ε∞ in a finite field, with that spectrum's dispersion.", "check_against_measurements": {"summary": "Against measurements on dense films and bulk glasses of oxides and oxynitrides, this method's mean error, and its root-mean-square error in a change, were: density 1% low and 5% (45 cases); Young's modulus 18% low and 21% (29 cases); index 1% high and 3% (34 cases); dielectric constant κ 3% low and 37% (76 cases); Tauc gap 13% low and 23% (31 cases, and 1 with no value). Over amorphous materials of all sorts, they were 1% high and 2% for 50 bond lengths, and 1% high and 13% for 53 coordination numbers. No formation energy or thermal conductivity was compared.", "properties": {"density": {"bar": "met", "least_change_taken_as_resolved": "12%"}, "Young's modulus": {"bar": "missed, with an error in a change of 21% (23% among films), against a bar of 11% and 64% for predicting no change", "least_change_taken_as_resolved": "26%"}, "refractive index": {"bar": "missed, with an error in a change of 4.1% among films, against a bar of 3.5% and 19% for predicting no change", "least_change_taken_as_resolved": "7%"}, "dielectric constant κ": {"bar": "missed, with an error in a change of 37% (45% among films), against a bar of 15% and 90% for predicting no change", "least_change_taken_as_resolved": "57%"}, "Tauc gap": {"bar": "missed, with an error in a change of 23%, against a bar of 9% and 39% for predicting no change", "least_change_taken_as_resolved": "26%"}, "mean bond length": {"bar": "missed, with an error in a change of 2.7% among films, against a bar of 2% and 22% for predicting no change", "least_change_taken_as_resolved": "4%"}, "mean coordination number": {"bar": "missed, with an error in a change of 13% (15% among films), against a bar of 10% and 69% for predicting no change", "least_change_taken_as_resolved": "17%"}}}, "known_limit": "In the comparison with measurements, five of nine films with much La or Zr had a calculated κ of 1.6 to 1.8 times the measured one, though two of LaLuO₃ had a third too little. So a rise in κ that comes from adding either may not be real.", "atoms_in_the_cell": {"Hf": 13, "Mg": 7, "O": 65, "Zr": 16}, "density_g_per_cm3": 6.667, "mean_coordination": 6.167, "mean_bond_length_angstrom": 2.099, "formation_energy_ev_per_atom": -3.568, "failures": ["It gave no elastic constants. They came out unstable, which this method's noise can cause."], "structure_from_the_learned_potential": {"cubic_cell_side_angstrom": 10.771, "positions_angstrom": {"Hf": [[7.261, 6.957, 7.548], [10.535, 0.054, 3.278], [8.183, 7.542, 2.493], [9.716, 6.202, 5.238], [2.67, 2.028, 3.459], [5.338, 8.44, 0.117], [7.949, 0.425, 1.081], [5.712, 9.639, 6.964], [3.208, 3.099, 7.962], [2.634, 9.509, 8.601], [0.066, 1.212, 8.502], [8.175, 9.962, 8.889], [2.416, 8.872, 2.546]], "Mg": [[6.942, 4.823, 4.536], [9.484, 6.431, 10.371], [3.532, 4.859, 4.66], [7.97, 9.235, 5.011], [5.0, 7.432, 4.52], [6.038, 2.202, 10.202], [10.567, 8.558, 7.846]], "O": [[6.935, 7.034, 0.694], [6.849, 2.867, 5.774], [2.757, 5.944, 3.156], [3.689, 8.895, 4.319], [10.77, 4.169, 1.803], [0.11, 7.345, 6.351], [7.069, 0.296, 7.423], [5.033, 2.36, 8.431], [1.716, 7.58, 1.067], [9.859, 10.421, 7.843], [2.304, 3.368, 4.905], [0.339, 5.319, 9.822], [9.317, 1.54, 2.312], [7.98, 8.715, 6.953], [4.033, 10.392, 7.518], [4.31, 6.603, 10.73], [5.509, 7.584, 6.495], [9.127, 7.857, 4.259], [9.515, 10.698, 10.464], [8.531, 4.811, 0.375], [1.851, 2.064, 1.558], [6.15, 10.244, 5.13], [7.078, 3.349, 3.289], [9.146, 2.298, 7.653], [10.212, 4.622, 6.808], [2.601, 2.528, 9.86], [0.979, 10.154, 1.546], [1.466, 9.449, 7.0], [4.705, 1.569, 0.661], [3.749, 9.677, 10.391], [2.345, 5.109, 0.823], [0.324, 5.097, 4.311], [5.831, 5.859, 8.529], [1.362, 9.923, 4.139], [9.219, 8.292, 9.55], [9.305, 3.098, 4.464], [6.621, 8.332, 3.578], [7.147, 0.588, 9.939], [6.341, 8.725, 8.969], [6.332, 9.771, 1.247], [3.838, 3.604, 2.752], [1.004, 8.241, 9.496], [4.374, 8.077, 2.021], [1.308, 2.322, 7.286], [7.354, 3.562, 9.132], [4.173, 4.262, 6.555], [8.441, 5.594, 3.175], [8.439, 5.903, 8.81], [9.958, 7.198, 1.314], [1.525, 0.191, 9.543], [6.807, 0.769, 2.896], [3.405, 10.625, 2.204], [3.254, 7.58, 8.51], [0.972, 7.628, 3.604], [10.464, 2.706, 9.851], [2.866, 4.964, 8.676], [3.104, 6.669, 5.716], [9.086, 9.547, 2.022], [7.338, 2.423, 0.967], [5.28, 5.645, 3.799], [4.538, 1.34, 3.759], [5.529, 4.308, 0.868], [9.083, 0.065, 4.692], [0.721, 1.639, 4.104], [7.805, 5.866, 5.984]], "Zr": [[6.691, 5.281, 10.336], [7.884, 1.689, 4.437], [2.18, 6.545, 10.01], [1.197, 3.54, 0.224], [4.105, 6.103, 7.388], [10.561, 9.006, 0.363], [1.781, 8.275, 5.408], [5.524, 2.525, 2.281], [0.339, 3.279, 5.409], [9.474, 4.113, 8.631], [4.245, 5.705, 1.873], [5.296, 10.043, 3.189], [0.909, 5.992, 2.41], [2.913, 0.732, 0.363], [8.768, 3.674, 2.062], [6.945, 2.263, 7.601]]}}, "structure_relaxed_by_dft": {"cubic_cell_side_angstrom": 10.752, "positions_angstrom": {"Hf": [[7.24, 6.941, 7.523], [10.519, 0.06, 3.254], [8.178, 7.533, 2.494], [9.696, 6.154, 5.222], [2.682, 1.99, 3.458], [5.323, 8.425, 0.115], [7.933, 0.429, 1.072], [5.684, 9.626, 6.949], [3.194, 3.082, 7.933], [2.612, 9.49, 8.586], [0.036, 1.202, 8.514], [8.151, 9.945, 8.878], [2.422, 8.867, 2.527]], "Mg": [[6.919, 4.792, 4.538], [9.455, 6.421, 10.37], [3.504, 4.845, 4.647], [7.972, 9.206, 5.018], [4.982, 7.401, 4.508], [6.03, 2.225, 10.191], [10.531, 8.536, 7.801]], "O": [[6.927, 7.026, 0.706], [6.823, 2.848, 5.766], [2.755, 5.949, 3.144], [3.693, 8.886, 4.314], [0.002, 4.163, 1.795], [0.109, 7.324, 6.312], [7.051, 0.285, 7.409], [5.017, 2.359, 8.423], [1.716, 7.59, 1.037], [9.832, 10.393, 7.827], [2.332, 3.315, 4.932], [0.333, 5.326, 9.805], [9.298, 1.537, 2.325], [7.994, 8.688, 6.953], [4.011, 10.388, 7.502], [4.333, 6.571, 10.712], [5.496, 7.58, 6.474], [9.122, 7.836, 4.252], [9.514, 10.712, 10.435], [8.508, 4.809, 0.366], [1.846, 2.062, 1.559], [6.166, 10.23, 5.119], [7.072, 3.34, 3.281], [9.118, 2.283, 7.665], [10.183, 4.613, 6.8], [2.607, 2.513, 9.838], [0.974, 10.146, 1.551], [1.452, 9.44, 6.988], [4.713, 1.551, 0.666], [3.733, 9.659, 10.379], [2.337, 5.108, 0.818], [0.351, 5.075, 4.298], [5.807, 5.855, 8.505], [1.377, 9.933, 4.139], [9.182, 8.287, 9.581], [9.283, 3.096, 4.488], [6.607, 8.304, 3.573], [7.128, 0.604, 9.915], [6.317, 8.712, 8.938], [6.341, 9.748, 1.23], [3.812, 3.583, 2.735], [0.982, 8.221, 9.449], [4.362, 8.108, 2.003], [1.289, 2.309, 7.292], [7.333, 3.572, 9.119], [4.177, 4.254, 6.539], [8.446, 5.578, 3.178], [8.417, 5.916, 8.793], [9.957, 7.177, 1.33], [1.513, 0.183, 9.54], [6.8, 0.763, 2.876], [3.388, 10.647, 2.233], [3.255, 7.568, 8.511], [0.991, 7.638, 3.58], [10.442, 2.715, 9.854], [2.846, 4.945, 8.647], [3.103, 6.661, 5.69], [9.075, 9.529, 2.001], [7.342, 2.421, 0.961], [5.271, 5.617, 3.781], [4.565, 1.352, 3.783], [5.516, 4.268, 0.848], [9.07, 0.052, 4.671], [0.715, 1.652, 4.067], [7.779, 5.847, 5.966]], "Zr": [[6.659, 5.29, 10.307], [7.87, 1.673, 4.432], [2.157, 6.527, 9.976], [1.204, 3.527, 0.229], [4.086, 6.089, 7.362], [10.552, 8.99, 0.352], [1.78, 8.281, 5.387], [5.523, 2.517, 2.278], [0.351, 3.256, 5.405], [9.444, 4.112, 8.632], [4.235, 5.659, 1.869], [5.297, 10.02, 3.189], [0.895, 5.987, 2.398], [2.914, 0.735, 0.361], [8.758, 3.67, 2.053], [6.923, 2.253, 7.595]]}}, "run_times": ["melt and quench on the learned potential PET-MAD-S 1.6 (with VASP's single points, to correct its pressure), 6 runs (98 to 103 atoms): 4,504 to 8,647 s each on 4 vCPUs (AMD EPYC, Intel Xeon).", "r²SCAN+rVV10 relaxation in VASP, 6 runs (98 to 103 atoms): 249 to 519 s each on 16 vCPUs (AMD EPYC, Intel Xeon).", "r²SCAN response to a field in VASP, 4 runs (98 to 103 atoms): 863 to 1,608 s each on 16 vCPUs (AMD EPYC, Intel Xeon).", "r²SCAN+rVV10 force constants in VASP, 4 runs (98 to 103 atoms): 374 to 962 s each on 16 vCPUs (AMD EPYC, Intel Xeon).", "r²SCAN+rVV10 elastic constants in VASP, 4 runs (98 to 103 atoms): 916 to 1,345 s each on 16 vCPUs (AMD EPYC, Intel Xeon).", "HSE06 levels in VASP, 4 runs (98 to 103 atoms): 202 to 348 s each on 16 vCPUs (AMD EPYC, Intel Xeon).", "r²SCAN optical spectrum in VASP, 4 runs (98 to 103 atoms): 494 to 888 s each on 16 vCPUs (AMD EPYC, Intel Xeon).", "r²SCAN+rVV10 elastic constants in VASP, with no result, 2 runs: 962 to 1,221 s each on 16 vCPUs (AMD EPYC)."]}